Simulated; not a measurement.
{"series": "Ions by the loss of OH from ZrCl₄₋ₙ(OH)ₙ, in the gas", "what_changes": "the number of Cl ligands that OH replaces, n", "about": "These values are gathered from the members' own records, and the series may have further members that aren't given here. A pair of members is compared in the methods that have both. The methods disagree on it if two put it in opposite orders, each by more than any stated margin, and it's otherwise too close to tell if one is within that margin. Signs are counted likewise. A percentage is null where the mean size is within the margin. Agreement between methods doesn't show that they're right.", "quantities": [{"quantity": "the threshold at 0 K of dissociative attachment, with the electron on what is lost, in eV", "methods_and_checks": ["A threshold is the least energy that an electron has to bring for the parts at rest, with no barrier or resonance calculated, and a negative one means that the step gives out energy. Single points in PySCF, in a triple-zeta basis with diffuse functions (quadruple zeta for CCSD(T)), on ωB97X-D3(BJ) structures, with a shared spin–orbit shift and, unless the value is vertical, zero-point energy. A member may never have been made. Each ion has the lowest form that any start reached. Other isomers weren't searched for, and may lie lower. Thresholds of attachment aren't checked against measurements."], "members": [{"member": "e⁻ + ZrCl2(OH)2 → ZrCl2(OH) + OH⁻", "ωB97M-V": 3.67, "PBE0-D3(BJ)": 3.67, "r²SCAN-D4": 3.67, "B2GP-PLYP-D3(BJ)": 3.68, "CCSD(T)": 3.66}, {"member": "e⁻ + ZrCl(OH)3 → ZrCl(OH)2 + OH⁻", "ωB97M-V": 3.68, "PBE0-D3(BJ)": 3.66, "r²SCAN-D4": 3.65, "B2GP-PLYP-D3(BJ)": 3.67, "CCSD(T)": 3.65}, {"member": "e⁻ + Zr(OH)4 → Zr(OH)3 + OH⁻", "ωB97M-V": 3.68, "PBE0-D3(BJ)": 3.65, "r²SCAN-D4": 3.63, "B2GP-PLYP-D3(BJ)": 3.66, "CCSD(T)": 3.64}], "agreement": {"margin": 0.05, "all methods": {"on_each_member's_sign": {"agree": 3, "disagree": 0}, "on_each_pair's_order": {"agree": 0, "disagree": 0, "too_close_to_tell": 3}}, "PBE0-D3(BJ) against ωB97M-V": {"on_each_member's_sign": {"agree": 3, "disagree": 0}, "on_each_pair's_order": {"agree": 0, "disagree": 0, "too_close_to_tell": 3}, "mean_difference": -0.0167, "mean_absolute_difference_as_percent_of_the_mean_size": 0.5, "mean_absolute_difference_in_changes_between_members_as_percent_of_their_mean_size": null}, "r²SCAN-D4 against ωB97M-V": {"on_each_member's_sign": {"agree": 3, "disagree": 0}, "on_each_pair's_order": {"agree": 0, "disagree": 0, "too_close_to_tell": 3}, "mean_difference": -0.0267, "mean_absolute_difference_as_percent_of_the_mean_size": 0.7, "mean_absolute_difference_in_changes_between_members_as_percent_of_their_mean_size": null}, "B2GP-PLYP-D3(BJ) against ωB97M-V": {"on_each_member's_sign": {"agree": 3, "disagree": 0}, "on_each_pair's_order": {"agree": 0, "disagree": 0, "too_close_to_tell": 3}, "mean_difference": -0.00667, "mean_absolute_difference_as_percent_of_the_mean_size": 0.4, "mean_absolute_difference_in_changes_between_members_as_percent_of_their_mean_size": null}, "CCSD(T) against ωB97M-V": {"on_each_member's_sign": {"agree": 3, "disagree": 0}, "on_each_pair's_order": {"agree": 0, "disagree": 0, "too_close_to_tell": 3}, "mean_difference": -0.0267, "mean_absolute_difference_as_percent_of_the_mean_size": 0.7, "mean_absolute_difference_in_changes_between_members_as_percent_of_their_mean_size": null}}}, {"quantity": "the threshold at 0 K of dissociative ionisation, in eV", "methods_and_checks": ["A threshold is the least energy that an electron has to bring for the parts at rest, with no barrier or resonance calculated, and a negative one means that the step gives out energy. Single points in PySCF, in a triple-zeta basis with diffuse functions (quadruple zeta for CCSD(T)), on ωB97X-D3(BJ) structures, with a shared spin–orbit shift and, unless the value is vertical, zero-point energy. A member may never have been made. Each ion has the lowest form that any start reached. Other isomers weren't searched for, and may lie lower. The check that follows covers only the members that are marked as within it. On 16 measured thresholds of dissociative ionisation (of halomethanes, three hydrides and three carbonyls), ωB97M-V is off by a mean of 0.25 eV (2.1%), which passes the limit of 3% that was set beforehand, as do its trends."], "members": [{"member": "e⁻ + ZrCl2(OH)2 → ZrCl2(OH)⁺ + OH + 2 e⁻", "ωB97M-V": 12.78, "PBE0-D3(BJ)": 12.6, "r²SCAN-D4": 12.61, "B2GP-PLYP-D3(BJ)": 12.8, "CCSD(T)": 12.86}, {"member": "e⁻ + ZrCl(OH)3 → ZrCl(OH)2⁺ + OH + 2 e⁻", "ωB97M-V": 12.25, "PBE0-D3(BJ)": 12.09, "r²SCAN-D4": 12.1, "B2GP-PLYP-D3(BJ)": 12.29, "CCSD(T)": 12.35}, {"member": "e⁻ + Zr(OH)4 → Zr(OH)3⁺ + OH + 2 e⁻", "ωB97M-V": 11.71, "PBE0-D3(BJ)": 11.55, "r²SCAN-D4": 11.57, "B2GP-PLYP-D3(BJ)": 11.75, "CCSD(T)": 11.81}], "agreement": {"margin": 0.05, "all methods": {"on_each_member's_sign": {"agree": 3, "disagree": 0}, "on_each_pair's_order": {"agree": 3, "disagree": 0}}, "PBE0-D3(BJ) against ωB97M-V": {"on_each_member's_sign": {"agree": 3, "disagree": 0}, "on_each_pair's_order": {"agree": 3, "disagree": 0}, "mean_difference": -0.167, "mean_absolute_difference_as_percent_of_the_mean_size": 1.4, "mean_absolute_difference_in_changes_between_members_as_percent_of_their_mean_size": 1.9}, "r²SCAN-D4 against ωB97M-V": {"on_each_member's_sign": {"agree": 3, "disagree": 0}, "on_each_pair's_order": {"agree": 3, "disagree": 0}, "mean_difference": -0.153, "mean_absolute_difference_as_percent_of_the_mean_size": 1.3, "mean_absolute_difference_in_changes_between_members_as_percent_of_their_mean_size": 2.8}, "B2GP-PLYP-D3(BJ) against ωB97M-V": {"on_each_member's_sign": {"agree": 3, "disagree": 0}, "on_each_pair's_order": {"agree": 3, "disagree": 0}, "mean_difference": 0.0333, "mean_absolute_difference_as_percent_of_the_mean_size": 0.3, "mean_absolute_difference_in_changes_between_members_as_percent_of_their_mean_size": 1.9}, "CCSD(T) against ωB97M-V": {"on_each_member's_sign": {"agree": 3, "disagree": 0}, "on_each_pair's_order": {"agree": 3, "disagree": 0}, "mean_difference": 0.0933, "mean_absolute_difference_as_percent_of_the_mean_size": 0.8, "mean_absolute_difference_in_changes_between_members_as_percent_of_their_mean_size": 1.9}}}, {"quantity": "the threshold at 0 K of dissociative attachment, with the electron on what remains, in eV", "methods_and_checks": ["A threshold is the least energy that an electron has to bring for the parts at rest, with no barrier or resonance calculated, and a negative one means that the step gives out energy. Single points in PySCF, in a triple-zeta basis with diffuse functions (quadruple zeta for CCSD(T)), on ωB97X-D3(BJ) structures, with a shared spin–orbit shift and, unless the value is vertical, zero-point energy. A member may never have been made. Each ion has the lowest form that any start reached. Other isomers weren't searched for, and may lie lower. Thresholds of attachment aren't checked against measurements."], "members": [{"member": "e⁻ + ZrCl2(OH)2 → ZrCl2(OH)⁻ + OH", "ωB97M-V": 4.37, "PBE0-D3(BJ)": 4.38, "r²SCAN-D4": 4.47, "B2GP-PLYP-D3(BJ)": 4.44, "CCSD(T)": 4.35}, {"member": "e⁻ + ZrCl(OH)3 → ZrCl(OH)2⁻ + OH", "ωB97M-V": 4.79, "PBE0-D3(BJ)": 4.71, "r²SCAN-D4": 4.77, "B2GP-PLYP-D3(BJ)": 4.78, "CCSD(T)": 4.7}, {"member": "e⁻ + Zr(OH)4 → Zr(OH)3⁻ + OH", "ωB97M-V": 5.16, "PBE0-D3(BJ)": 5.01, "r²SCAN-D4": 5.06, "B2GP-PLYP-D3(BJ)": 5.12, "CCSD(T)": 5.04}], "agreement": {"margin": 0.05, "all methods": {"on_each_member's_sign": {"agree": 3, "disagree": 0}, "on_each_pair's_order": {"agree": 3, "disagree": 0}}, "PBE0-D3(BJ) against ωB97M-V": {"on_each_member's_sign": {"agree": 3, "disagree": 0}, "on_each_pair's_order": {"agree": 3, "disagree": 0}, "mean_difference": -0.0733, "mean_absolute_difference_as_percent_of_the_mean_size": 1.7, "mean_absolute_difference_in_changes_between_members_as_percent_of_their_mean_size": 20.3}, "r²SCAN-D4 against ωB97M-V": {"on_each_member's_sign": {"agree": 3, "disagree": 0}, "on_each_pair's_order": {"agree": 3, "disagree": 0}, "mean_difference": -0.00667, "mean_absolute_difference_as_percent_of_the_mean_size": 1.5, "mean_absolute_difference_in_changes_between_members_as_percent_of_their_mean_size": 25.3}, "B2GP-PLYP-D3(BJ) against ωB97M-V": {"on_each_member's_sign": {"agree": 3, "disagree": 0}, "on_each_pair's_order": {"agree": 3, "disagree": 0}, "mean_difference": 0.00667, "mean_absolute_difference_as_percent_of_the_mean_size": 0.8, "mean_absolute_difference_in_changes_between_members_as_percent_of_their_mean_size": 13.9}, "CCSD(T) against ωB97M-V": {"on_each_member's_sign": {"agree": 3, "disagree": 0}, "on_each_pair's_order": {"agree": 3, "disagree": 0}, "mean_difference": -0.0767, "mean_absolute_difference_as_percent_of_the_mean_size": 1.6, "mean_absolute_difference_in_changes_between_members_as_percent_of_their_mean_size": 12.7}}}]}